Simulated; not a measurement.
{"formula": "MgHf4Ir5", "space_group": "P4/mmm", "property": "relaxed structure and formation energy", "method": {"name": "r²SCAN", "program": "dft", "known_error": "On alloys and other crystals with few anions or none in our tests, it missed measured formation enthalpies by 0.05 eV per atom and volumes by 1.5% on average. Its competing phases and elements may have used any of our builds. Put on one zero, their energies agreed within 0.13 meV per atom in nine of ten, but about one magnetic run in fifty ended in another state."}, "notes": ["A learned potential took the relaxation's first steps, and DFT finished it. No distortion of lower symmetry was looked for, except any that an order of spins or orbitals brings, so the crystal may be unstable against one.", "The values with spin–orbit coupling rest on a further run, with no atom moved. All the others leave it out.", "The hull is built from a list of measured and predicted phases of these elements, in the same method. Most of those were relaxed by a learned potential and then loosely by DFT, which in a few left the potential's cell as it was.", "In our tests the cohesive energies of 22 transition metals missed by 0.4 eV per atom on average, and a compound carries its elements' errors in proportion.", "The states at the Fermi level are averaged over about 0.1 eV.", "A label such as Hf1 counts that element's sites, in the structure's order.", "The formation energy is relative to hcp Mg, hcp Hf and fcc Ir.", "Our list of phases has no other structure of this formula, so none was compared."], "values": {"formation_energy_eV_per_atom": -0.92, "energy_above_hull_meV_per_atom": 75, "cohesive_energy_eV_per_atom": 7.2, "band_gap_eV": 0.0, "states_at_fermi_level_per_eV_per_atom": 0.5, "unenhanced_sommerfeld_coefficient_mJ_per_K2_per_mol_of_atoms": 1.18, "density_g_per_cm3": 16.61, "volume_Å3_per_atom": 16.99, "magnetic_order": "none", "formation_energy_with_spin_orbit_eV_per_atom": -0.915, "band_gap_with_spin_orbit_eV": 0.0, "states_at_fermi_level_with_spin_orbit_per_eV_per_atom": 0.51, "dimensions_of_bonding": 3, "is_polar": false, "nearest_neighbours_Å": {"Hf–Ir": 2.75, "Mg–Ir": 2.81}, "neighbours": {"Mg": "8 Ir at 2.81 Å, 2 Hf at 2.95 Å and 4 Mg at 3.32 Å", "Hf1": "8 Ir (4 at 2.75 and 4 at 2.87 Å), 1 Mg at 2.95 Å and 5 Hf (1 at 3.17 and 4 at 3.32 Å)", "Hf2": "8 Ir (4 at 2.80 and 4 at 2.82 Å) and 6 Hf (1 at 3.13, 1 at 3.17 and 4 at 3.32 Å)", "Ir1": "8 Hf at 2.82 Å and 6 Ir (2 at 3.09 and 4 at 3.32 Å)", "Ir2": "4 Hf at 2.75 Å, 4 Mg at 2.81 Å and 2 Ir at 3.06 and 3.07 Å", "Ir3": "8 Hf (4 at 2.80 and 4 at 2.87 Å) and 6 Ir (1 at 3.06, 1 at 3.09 and 4 at 3.32 Å)"}, "lowest_mixture_of_other_formulas": [{"formula": "HfIr", "space_group": "Cmcm", "share_of_atoms": 0.6, "formation_energy_eV_per_atom": -1.053, "structure_is_by_analogy": true}, {"formula": "MgHfIr2", "space_group": "Fm-3m", "share_of_atoms": 0.4, "formation_energy_eV_per_atom": -0.908, "structure_is_from": "the Materials Project"}], "energy_above_that_mixture_meV_per_atom": 75}, "structure": {"cell": {"a": 3.325, "c": 15.37}, "sites": [["Mg", "1a", 0, 0, 0], ["Hf", "2g", 0, 0, 0.1922], ["Hf", "2g", 0, 0, 0.3982], ["Ir", "1d", 0.5, 0.5, 0.5], ["Ir", "2h", 0.5, 0.5, 0.1], ["Ir", "2h", 0.5, 0.5, 0.299]], "relaxed_in": "r²SCAN", "before_relaxation": {"source": "a calculated one from the Alexandria database", "space_group": "P4/mmm", "cell": {"a": 3.347, "c": 15.413}, "sites": [["Mg", "1a", 0, 0, 0], ["Hf", "2g", 0, 0, 0.1918], ["Hf", "2g", 0, 0, 0.3986], ["Ir", "1d", 0.5, 0.5, 0.5], ["Ir", "2h", 0.5, 0.5, 0.1012], ["Ir", "2h", 0.5, 0.5, 0.2998]]}}, "notes_on_the_results": {"notes": ["No lower state came from starting with parallel or opposed spins."]}, "run_times": {"relaxation_and_ground_state": ["The learned potential PET-MAD, first guess at the structure, which DFT may not use (10 atoms): 17 s on 4 vCPUs (Intel Xeon).", "r²SCAN single point, 10 runs (10 atoms): from 11 s (256 k-points, light settings) to 45 s (256 k-points, spin-polarised, light settings) on 4 vCPUs (Intel Xeon), summing to 4.7 min.", "r²SCAN single point, 2 runs (20 atoms, 128 k-points, spin-polarised, light settings): 17 to 26 s each on 16 vCPUs (Intel Xeon).", "r²SCAN relaxation, 2 runs (10 atoms): 9 s (256 k-points, 5 steps) and 12 s (512 k-points, 4 steps) on 16 vCPUs (Intel Xeon).", "r²SCAN single point with band energies (10 atoms, 288 k-points, bands at 141 k-points): 11 s on 16 vCPUs (Intel Xeon).", "r²SCAN single point with density of states (10 atoms, 100 k-points, 800-point k-mesh for the density of states): 22 s on 4 vCPUs (Intel Xeon).", "r²SCAN+SOC single point with density of states (10 atoms, 100 k-points, 800-point k-mesh for the density of states): 41 s on 16 vCPUs (Intel Xeon).", "Together these used 52 vCPU-minutes."]}}